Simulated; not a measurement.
{"formula": "LaMg4Ag2", "space_group": "Cmmm", "property": "Bader charges", "method": {"name": "r²SCAN, with Bader's analysis of the density", "program": "our DFT code", "known_error": "In our tests on over 100 crystals, our DFT code's and VASP's mean charges of an element differed by 0.01 e in the median, and by about 0.3 e at most, in perchlorates, where our DFT code's match a calculation with all the electrons."}, "notes": ["Sites are numbered by element in the order of the structure's list, and are given only where an element's atoms differ by 0.05 e or more.", "A Bader charge is not an oxidation state: in a salt it's usually smaller, and in an alloy it also counts how the atoms share the space.", "Our own script averages the atoms' charges, and gives any maximum of the density on a bond between two like atoms of a non-metal or metalloid to those atoms.", "Electrons between the atoms, as in an electride, count as an atom's unless the density has a maximum there."], "caution": "The crystal's structure or ground state is in some doubt; see the notes after the results.", "values": {"mean_charges_e": {"La": 1.51, "Mg": 0.77, "Ag": -2.3}, "charges_of_unlike_sites_e": {"Mg1": 0.68, "Mg2": 0.86}, "mean_basin_volumes_Å3": {"La": 25.7, "Mg": 14.9, "Ag": 40.0}}, "structure": {"cell": {"a": 4.406, "b": 17.083, "c": 4.39}, "sites": [["La", "2a", 0, 0, 0], ["Mg", "4i", 0, 0.3188, 0], ["Mg", "4j", 0, 0.1805, 0.5], ["Ag", "4j", 0, 0.4197, 0.5]], "relaxed_in": "r²SCAN", "starting_structure": "a calculated one from the Alexandria database"}, "ground_state": {"method": "r²SCAN", "program": "our DFT code", "energy_above_hull_meV_per_atom": 36, "magnetic_order": "none"}, "notes_on_the_results": {"notes": ["The remaining notes are on the crystal's structure and ground state.", "The crystal lies 36 meV per atom above another structure of this formula, one from Alexandria in space group P4_2/mnm."]}, "run_times": {"this_property": ["Our DFT code, r²SCAN single point with Bader charges (7 atoms, 512 k-points): 25 s on 4 vCPUs (Intel Xeon)."]}}